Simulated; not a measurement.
{"formula": "CaMgSn", "space_group": "P2_1/m", "property": "elastic stiffness", "method": {"name": "r²SCAN, from the stresses under strains of about 1% with the atoms relaxed, at 0 K", "program": "dft", "known_error": "In our tests of r²SCAN on semiconductors and insulators without moments, the bulk modulus was typically 6% from the measured one (167 crystals), and the shear modulus 4%, mostly too high (57). The strained cells have tetrahedra with Blöchl's correction."}, "notes": ["The constants are the independent ones, in Voigt's notation, with x along a and y in the plane of a and b.", "The first three moduli are a polycrystal's, as Hill's means of Reuss's and Voigt's bounds, and they give the sound speeds and the Debye temperature. The hydrostatic bulk modulus is a single crystal's, in the limit of zero pressure. The minimum conductivity is Cahill's estimate of what vibrations alone would carry in the same solid fully disordered, at high temperature, and isn't the crystal's.", "An elastically stable crystal can still have unstable vibrations.", "The values leave out spin–orbit coupling.", "The remaining notes are on the crystal's structure and ground state.", "The ground state's two gaps alone don't show whether spin–orbit coupling has inverted the bands.", "With spin–orbit coupling a gap in r²SCAN is usually too narrow, unless the bands are inverted, so it needn't be nearer the real one than the gap without."], "caution": "The crystal's structure or ground state is in some doubt; see the notes after the results.", "values": {"bulk_modulus_GPa": 44.3, "shear_modulus_GPa": 36.1, "young_modulus_GPa": 85.2, "poisson_ratio": 0.18, "elastically_stable": true, "elastic_constants_GPa": {"C11": 90.9, "C12": 21.3, "C13": 18.2, "C22": 96.0, "C23": 23.4, "C33": 86.1, "C44": 37.6, "C55": 35.1, "C66": 38.2, "C15": -1.4, "C25": 0.7, "C35": 0.2, "C46": 0.6}, "density_g_per_cm3": 3.77, "hydrostatic_bulk_modulus_GPa": 44.2, "bulk_modulus_bounds_GPa": [44.2, 44.3], "shear_modulus_bounds_GPa": [36.1, 36.2], "universal_anisotropy_index": 0.02, "bulk_over_shear_modulus": 1.22, "young_moduli_along_x_y_z_GPa": [84.0, 86.5, 78.4], "linear_compressibilities_along_x_y_z_per_TPa": [7.8, 6.7, 8.14], "longitudinal_sound_speed_km_per_s": 4.95, "transverse_sound_speed_km_per_s": 3.1, "mean_sound_speed_km_per_s": 3.41, "debye_temperature_K": 339, "minimum_lattice_thermal_conductivity_W_per_m_K": 0.69}, "structure": {"cell": {"a": 7.737, "b": 4.695, "c": 13.335, "beta": 90.11}, "sites": [["Ca", "2e", 0.0104, 0.25, 0.2966], ["Ca", "2e", 0.5219, 0.25, 0.3769], ["Ca", "2e", 0.655, 0.25, 0.0856], ["Mg", "2e", 0.0102, 0.25, 0.9072], ["Mg", "2e", 0.1485, 0.25, 0.5405], ["Mg", "2e", 0.6479, 0.25, 0.7919], ["Sn", "2e", 0.2336, 0.25, 0.0886], ["Sn", "2e", 0.2743, 0.25, 0.7498], ["Sn", "2e", 0.7659, 0.25, 0.5791]], "relaxed_in": "r²SCAN", "starting_structure": "a calculated one from the Alexandria database"}, "ground_state": {"method": "r²SCAN", "program": "dft", "energy_above_hull_meV_per_atom": 0, "magnetic_order": "none"}, "notes_on_the_results": {"notes": ["The remaining notes are on the crystal's structure and ground state.", "In r²SCAN, a gap as narrow as this crystal's is often half the real one, or less."]}, "run_times": {"this_property": ["r²SCAN relaxation in a fixed cell for the elastic constants, 8 runs (18 atoms, 520 k-points): from 55 s (4 steps) to 3.4 min (3 steps) on 16 vCPUs, summing to 14 min."]}}